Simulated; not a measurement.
{"series": "Fluorite oxides with 2 Te on cation sites, in a cell of 32 formula units, stress-free", "what_changes": "the host", "about": "These values are gathered from the members' own records, and the series may have further members that aren't given here. A pair of members is compared in the methods that have both. The methods disagree on it if two put it in opposite orders, each by more than any stated margin, and it's otherwise too close to tell if one is within that margin. Signs are counted likewise. A percentage is null where the mean size is within the margin. Agreement between methods doesn't show that they're right.", "quantities": [{"quantity": "the monoclinic (P2₁/c) phase's energy over the polar phase's, in meV per formula unit", "methods_and_checks": ["DFT, from structures that the learned potential PET-MAD proposed. Each semilocal functional has its own relaxations, and any other method is a single point on those of r²SCAN+rVV10. The nearest checks against measurements follow, for r²SCAN+rVV10. The tetragonal phase's energy over the monoclinic's at 0 K, against the heats of that change in hot HfO2 and ZrO2: 28% too high on 2 values (mark 30%); the change is 98% off. This missed our marks. Whether the dopants with which one lab found a high remanent polarisation (Y, La, Sr, Ba, Nd, Sm and Er) favour polar over monoclinic HfO2, at 6.25%, more than those with a low one (Al, Ga, In, Mg, Co and Ni): 42 of 42 pairs go the right way. This met our marks. The order within either group wasn't tested. Which way HfO2's phases move with more Y, Sr, Ba, Mg or Ce, against experiment: 5 of 6 go the right way. This met our marks. The wrong one is Mg's."], "members": [{"member": "Hf0.5Zr0.5O2", "r²SCAN+rVV10": -38.7, "r²SCAN": -56.6, "PBEsol": -56.7, "LDA": -44.3, "HSE06": -70.1}, {"member": "HfO2", "r²SCAN+rVV10": -44.7, "r²SCAN": -63.1, "PBEsol": -61.4, "LDA": -50.1, "HSE06": -74.1}, {"member": "ZrO2", "r²SCAN+rVV10": -34.5, "r²SCAN": -51.9, "PBEsol": -53.3, "LDA": -40.2, "HSE06": -67.1}], "agreement": {"margin": 2.0, "all methods": {"on_each_member's_sign": {"agree": 3, "disagree": 0}, "on_each_pair's_order": {"agree": 3, "disagree": 0}}, "r²SCAN against r²SCAN+rVV10": {"on_each_member's_sign": {"agree": 3, "disagree": 0}, "on_each_pair's_order": {"agree": 3, "disagree": 0}, "mean_difference": -17.9, "mean_absolute_difference_as_percent_of_the_mean_size": 45.5, "mean_absolute_difference_in_changes_between_members_as_percent_of_their_mean_size": 9.8}, "PBEsol against r²SCAN+rVV10": {"on_each_member's_sign": {"agree": 3, "disagree": 0}, "on_each_pair's_order": {"agree": 3, "disagree": 0}, "mean_difference": -17.8, "mean_absolute_difference_as_percent_of_the_mean_size": 45.4, "mean_absolute_difference_in_changes_between_members_as_percent_of_their_mean_size": 20.6}, "LDA against r²SCAN+rVV10": {"on_each_member's_sign": {"agree": 3, "disagree": 0}, "on_each_pair's_order": {"agree": 3, "disagree": 0}, "mean_difference": -5.57, "mean_absolute_difference_as_percent_of_the_mean_size": 14.2, "mean_absolute_difference_in_changes_between_members_as_percent_of_their_mean_size": 2.9}, "HSE06 against r²SCAN+rVV10": {"on_each_member's_sign": {"agree": 3, "disagree": 0}, "on_each_pair's_order": {"agree": 3, "disagree": 0}, "mean_difference": -31.1, "mean_absolute_difference_as_percent_of_the_mean_size": 79.2, "mean_absolute_difference_in_changes_between_members_as_percent_of_their_mean_size": 31.4}}}, {"quantity": "the tetragonal (P4₂/nmc) phase's energy over the polar phase's, in meV per formula unit", "methods_and_checks": ["DFT, from structures that the learned potential PET-MAD proposed. Each semilocal functional has its own relaxations, and any other method is a single point on those of r²SCAN+rVV10. The nearest checks against measurements follow, for r²SCAN+rVV10. The tetragonal phase's energy over the monoclinic's at 0 K, against the heats of that change in hot HfO2 and ZrO2: 28% too high on 2 values (mark 30%); the change is 98% off. This missed our marks. Whether the dopants with which one lab found a high remanent polarisation (Y, La, Sr, Ba, Nd, Sm and Er) favour polar over monoclinic HfO2, at 6.25%, more than those with a low one (Al, Ga, In, Mg, Co and Ni): 42 of 42 pairs go the right way. This met our marks. The order within either group wasn't tested. Which way HfO2's phases move with more Y, Sr, Ba, Mg or Ce, against experiment: 5 of 6 go the right way. This met our marks. The wrong one is Mg's."], "members": [{"member": "Hf0.5Zr0.5O2", "r²SCAN+rVV10": 69.3, "r²SCAN": 68.1, "PBEsol": 63.1, "LDA": 54.2, "HSE06": 66.7}, {"member": "HfO2", "note": "Its own record lists a doubt. The cell that is listed as tetragonal is so only on average. It has distorted with the cell's own period, and only 50% of the Hf and Zr that could have eight bonds keep them. An undistorted tetragonal phase would lie higher.", "r²SCAN+rVV10": 79.6, "r²SCAN": 77.4, "PBEsol": 73.7, "LDA": 72.6, "HSE06": 73.1}, {"member": "ZrO2", "r²SCAN+rVV10": 47.5, "r²SCAN": 48.5, "PBEsol": 43.0, "LDA": 28.3, "HSE06": 49.9}], "agreement": {"margin": 2.0, "all methods": {"on_each_member's_sign": {"agree": 3, "disagree": 0}, "on_each_pair's_order": {"agree": 3, "disagree": 0}}, "r²SCAN against r²SCAN+rVV10": {"on_each_member's_sign": {"agree": 3, "disagree": 0}, "on_each_pair's_order": {"agree": 3, "disagree": 0}, "mean_difference": -0.8, "mean_absolute_difference_as_percent_of_the_mean_size": 2.2, "mean_absolute_difference_in_changes_between_members_as_percent_of_their_mean_size": 10.0}, "PBEsol against r²SCAN+rVV10": {"on_each_member's_sign": {"agree": 3, "disagree": 0}, "on_each_pair's_order": {"agree": 3, "disagree": 0}, "mean_difference": -5.53, "mean_absolute_difference_as_percent_of_the_mean_size": 8.5, "mean_absolute_difference_in_changes_between_members_as_percent_of_their_mean_size": 5.3}, "LDA against r²SCAN+rVV10": {"on_each_member's_sign": {"agree": 3, "disagree": 0}, "on_each_pair's_order": {"agree": 3, "disagree": 0}, "mean_difference": -13.8, "mean_absolute_difference_as_percent_of_the_mean_size": 21.0, "mean_absolute_difference_in_changes_between_members_as_percent_of_their_mean_size": 38.0}, "HSE06 against r²SCAN+rVV10": {"on_each_member's_sign": {"agree": 3, "disagree": 0}, "on_each_pair's_order": {"agree": 3, "disagree": 0}, "mean_difference": -2.23, "mean_absolute_difference_as_percent_of_the_mean_size": 5.9, "mean_absolute_difference_in_changes_between_members_as_percent_of_their_mean_size": 27.7}}}, {"quantity": "the polar phase's gap, in eV", "methods_and_checks": ["DFT, from structures that the learned potential PET-MAD proposed. Each semilocal functional has its own relaxations, and any other method is a single point on those of r²SCAN+rVV10. The gap counts a defect's level. The nearest checks against measurements follow. The HSE06 gap, against a film of Hf0.5Zr0.5O2: 6% too high on 1 value (mark 10%). This met our marks."], "members": [{"member": "Hf0.5Zr0.5O2", "r²SCAN+rVV10": 3.64, "r²SCAN": 3.68, "PBEsol": 3.25, "LDA": 3.21, "HSE06": 4.55}, {"member": "HfO2", "r²SCAN+rVV10": 3.95, "r²SCAN": 3.99, "PBEsol": 3.51, "LDA": 3.46, "HSE06": 4.85}, {"member": "ZrO2", "r²SCAN+rVV10": 3.54, "r²SCAN": 3.58, "PBEsol": 3.15, "LDA": 3.12, "HSE06": 4.43}], "agreement": {"margin": 0.03, "all methods": {"on_each_member's_sign": {"agree": 3, "disagree": 0}, "on_each_pair's_order": {"agree": 3, "disagree": 0}}, "r²SCAN against r²SCAN+rVV10": {"on_each_member's_sign": {"agree": 3, "disagree": 0}, "on_each_pair's_order": {"agree": 3, "disagree": 0}, "mean_difference": 0.04, "mean_absolute_difference_as_percent_of_the_mean_size": 1.1, "mean_absolute_difference_in_changes_between_members_as_percent_of_their_mean_size": 0.0}, "PBEsol against r²SCAN+rVV10": {"on_each_member's_sign": {"agree": 3, "disagree": 0}, "on_each_pair's_order": {"agree": 3, "disagree": 0}, "mean_difference": -0.407, "mean_absolute_difference_as_percent_of_the_mean_size": 11.0, "mean_absolute_difference_in_changes_between_members_as_percent_of_their_mean_size": 12.2}, "LDA against r²SCAN+rVV10": {"on_each_member's_sign": {"agree": 3, "disagree": 0}, "on_each_pair's_order": {"agree": 3, "disagree": 0}, "mean_difference": -0.447, "mean_absolute_difference_as_percent_of_the_mean_size": 12.0, "mean_absolute_difference_in_changes_between_members_as_percent_of_their_mean_size": 17.1}, "HSE06 against r²SCAN+rVV10": {"on_each_member's_sign": {"agree": 3, "disagree": 0}, "on_each_pair's_order": {"agree": 3, "disagree": 0}, "mean_difference": 0.9, "mean_absolute_difference_as_percent_of_the_mean_size": 24.3, "mean_absolute_difference_in_changes_between_members_as_percent_of_their_mean_size": 4.9}}}, {"quantity": "the barrier to uniform reversal by the tetragonal structure, in meV per formula unit", "methods_and_checks": ["DFT, from structures that the learned potential PET-MAD proposed. Each semilocal functional has its own relaxations, and any other method is a single point on those of r²SCAN+rVV10. A barrier is its top over the starting state, so it leaves out the larger climb from any lower structure on the way. Barriers have no measured values. The nearest checks against measurements follow, for r²SCAN+rVV10. The steepest slope of a uniform reversal's energy against its polarisation, on the route where it's least, against the coercive fields along c of (111) HfO2 films with Ce, Y or Zr: 7.7 times as large on 5 values (mark 50%). This missed our marks. Films switch by nuclei and moving walls."], "members": [{"member": "Hf0.5Zr0.5O2", "r²SCAN+rVV10": 78.8, "r²SCAN": 76.0, "PBEsol": 71.8, "LDA": 68.8, "HSE06": 73.8}, {"member": "HfO2", "r²SCAN+rVV10": 105.5, "r²SCAN": 98.3, "PBEsol": 95.9, "LDA": 94.6, "HSE06": 94.7}, {"member": "ZrO2", "r²SCAN+rVV10": 60.0, "r²SCAN": 57.9, "PBEsol": 54.3, "LDA": 50.5, "HSE06": 57.0}], "agreement": {"margin": 2.0, "all methods": {"on_each_member's_sign": {"agree": 3, "disagree": 0}, "on_each_pair's_order": {"agree": 3, "disagree": 0}}, "r²SCAN against r²SCAN+rVV10": {"on_each_member's_sign": {"agree": 3, "disagree": 0}, "on_each_pair's_order": {"agree": 3, "disagree": 0}, "mean_difference": -4.03, "mean_absolute_difference_as_percent_of_the_mean_size": 5.0, "mean_absolute_difference_in_changes_between_members_as_percent_of_their_mean_size": 11.2}, "PBEsol against r²SCAN+rVV10": {"on_each_member's_sign": {"agree": 3, "disagree": 0}, "on_each_pair's_order": {"agree": 3, "disagree": 0}, "mean_difference": -7.43, "mean_absolute_difference_as_percent_of_the_mean_size": 9.1, "mean_absolute_difference_in_changes_between_members_as_percent_of_their_mean_size": 8.6}, "LDA against r²SCAN+rVV10": {"on_each_member's_sign": {"agree": 3, "disagree": 0}, "on_each_pair's_order": {"agree": 3, "disagree": 0}, "mean_difference": -10.1, "mean_absolute_difference_as_percent_of_the_mean_size": 12.4, "mean_absolute_difference_in_changes_between_members_as_percent_of_their_mean_size": 3.1}, "HSE06 against r²SCAN+rVV10": {"on_each_member's_sign": {"agree": 3, "disagree": 0}, "on_each_pair's_order": {"agree": 3, "disagree": 0}, "mean_difference": -6.27, "mean_absolute_difference_as_percent_of_the_mean_size": 7.7, "mean_absolute_difference_in_changes_between_members_as_percent_of_their_mean_size": 17.1}}}, {"quantity": "the barrier to uniform reversal across the cation planes, in meV per formula unit", "methods_and_checks": ["DFT, from structures that the learned potential PET-MAD proposed. Each semilocal functional has its own relaxations, and any other method is a single point on those of r²SCAN+rVV10. A barrier is its top over the starting state, so it leaves out the larger climb from any lower structure on the way. Barriers have no measured values. The nearest checks against measurements follow, for r²SCAN+rVV10. The steepest slope of a uniform reversal's energy against its polarisation, on the route where it's least, against the coercive fields along c of (111) HfO2 films with Ce, Y or Zr: 7.7 times as large on 5 values (mark 50%). This missed our marks. Films switch by nuclei and moving walls."], "members": [{"member": "Hf0.5Zr0.5O2", "r²SCAN+rVV10": 158.4, "r²SCAN": 168.2, "PBEsol": 159.3, "LDA": 158.4, "HSE06": 185.6}, {"member": "HfO2", "r²SCAN+rVV10": 175.9, "r²SCAN": 186.1, "PBEsol": 175.4, "LDA": 174.2, "HSE06": 201.8}, {"member": "ZrO2", "r²SCAN+rVV10": 145.7, "r²SCAN": 155.1, "PBEsol": 146.1, "LDA": 145.3, "HSE06": 173.5}], "agreement": {"margin": 2.0, "all methods": {"on_each_member's_sign": {"agree": 3, "disagree": 0}, "on_each_pair's_order": {"agree": 3, "disagree": 0}}, "r²SCAN against r²SCAN+rVV10": {"on_each_member's_sign": {"agree": 3, "disagree": 0}, "on_each_pair's_order": {"agree": 3, "disagree": 0}, "mean_difference": 9.8, "mean_absolute_difference_as_percent_of_the_mean_size": 6.1, "mean_absolute_difference_in_changes_between_members_as_percent_of_their_mean_size": 2.6}, "PBEsol against r²SCAN+rVV10": {"on_each_member's_sign": {"agree": 3, "disagree": 0}, "on_each_pair's_order": {"agree": 3, "disagree": 0}, "mean_difference": 0.267, "mean_absolute_difference_as_percent_of_the_mean_size": 0.4, "mean_absolute_difference_in_changes_between_members_as_percent_of_their_mean_size": 4.6}, "LDA against r²SCAN+rVV10": {"on_each_member's_sign": {"agree": 3, "disagree": 0}, "on_each_pair's_order": {"agree": 3, "disagree": 0}, "mean_difference": -0.7, "mean_absolute_difference_as_percent_of_the_mean_size": 0.4, "mean_absolute_difference_in_changes_between_members_as_percent_of_their_mean_size": 5.6}, "HSE06 against r²SCAN+rVV10": {"on_each_member's_sign": {"agree": 3, "disagree": 0}, "on_each_pair's_order": {"agree": 3, "disagree": 0}, "mean_difference": 27.0, "mean_absolute_difference_as_percent_of_the_mean_size": 16.9, "mean_absolute_difference_in_changes_between_members_as_percent_of_their_mean_size": 6.3}}}, {"quantity": "the barrier on the lowest free path found, in meV per formula unit", "methods_and_checks": ["DFT, from structures that the learned potential PET-MAD proposed. Each semilocal functional has its own relaxations, and any other method is a single point on those of r²SCAN+rVV10. A barrier is its top over the starting state, so it leaves out the larger climb from any lower structure on the way. On a free path the rows of atoms needn't reverse in step, so its barrier depends on the cell's size. The main method is r²SCAN+rVV10. The other methods have only the saddle that is highest in the main one. Barriers have no measured values. The nearest checks against measurements follow, for r²SCAN+rVV10. The steepest slope of a uniform reversal's energy against its polarisation, on the route where it's least, against the coercive fields along c of (111) HfO2 films with Ce, Y or Zr: 7.7 times as large on 5 values (mark 50%). This missed our marks. Films switch by nuclei and moving walls."], "members": [{"member": "Hf0.5Zr0.5O2", "r²SCAN+rVV10": 51.8, "r²SCAN": 54.6, "PBEsol": 50.8, "LDA": 51.6}, {"member": "HfO2", "r²SCAN+rVV10": 55.9, "r²SCAN": 58.5, "PBEsol": 54.6, "LDA": 55.2}, {"member": "ZrO2", "r²SCAN+rVV10": 49.4, "r²SCAN": 52.4, "PBEsol": 48.9, "LDA": 49.7, "HSE06": 57.8}]}, {"quantity": "the polarisation that reverses by the tetragonal structure, in μC/cm²", "methods_and_checks": ["DFT, from structures that the learned potential PET-MAD proposed. Each semilocal functional has its own relaxations, and any other method is a single point on those of r²SCAN+rVV10. The nearest checks against measurements follow, for r²SCAN+rVV10. The polarisation by the tetragonal route, against spontaneous ones inferred from Y-doped HfO2 films: 12% off on 3 values (mark 20%). This met our marks. That polarisation, against √3 times the remanent one of (111) HfO2 films with Ce, Y or Zr: 2.1 times as large on 5 values (mark 20%); the changes are 46% off; 2 of 2 go the right way. This missed our marks. A remanent value counts only the part of a film that is polar and switches."], "members": [{"member": "Hf0.5Zr0.5O2", "r²SCAN+rVV10": 49.9, "r²SCAN": 48.0, "PBEsol": 50.6, "LDA": 52.7}, {"member": "HfO2", "r²SCAN+rVV10": 49.7, "r²SCAN": 47.9, "PBEsol": 50.3, "LDA": 52.7}, {"member": "ZrO2", "r²SCAN+rVV10": 49.8, "r²SCAN": 47.9, "PBEsol": 50.5, "LDA": 52.4}], "agreement": {"margin": 0.3, "all methods": {"on_each_member's_sign": {"agree": 3, "disagree": 0}, "on_each_pair's_order": {"agree": 0, "disagree": 0, "too_close_to_tell": 3}}, "r²SCAN against r²SCAN+rVV10": {"on_each_member's_sign": {"agree": 3, "disagree": 0}, "on_each_pair's_order": {"agree": 0, "disagree": 0, "too_close_to_tell": 3}, "mean_difference": -1.87, "mean_absolute_difference_as_percent_of_the_mean_size": 3.7, "mean_absolute_difference_in_changes_between_members_as_percent_of_their_mean_size": null}, "PBEsol against r²SCAN+rVV10": {"on_each_member's_sign": {"agree": 3, "disagree": 0}, "on_each_pair's_order": {"agree": 0, "disagree": 0, "too_close_to_tell": 3}, "mean_difference": 0.667, "mean_absolute_difference_as_percent_of_the_mean_size": 1.3, "mean_absolute_difference_in_changes_between_members_as_percent_of_their_mean_size": null}, "LDA against r²SCAN+rVV10": {"on_each_member's_sign": {"agree": 3, "disagree": 0}, "on_each_pair's_order": {"agree": 0, "disagree": 0, "too_close_to_tell": 3}, "mean_difference": 2.8, "mean_absolute_difference_as_percent_of_the_mean_size": 5.6, "mean_absolute_difference_in_changes_between_members_as_percent_of_their_mean_size": null}}}, {"quantity": "the polarisation that reverses across the cation planes, in μC/cm²", "methods_and_checks": ["DFT, from structures that the learned potential PET-MAD proposed. Each semilocal functional has its own relaxations, and any other method is a single point on those of r²SCAN+rVV10. The nearest checks against measurements follow, for r²SCAN+rVV10. The polarisation by the tetragonal route, against spontaneous ones inferred from Y-doped HfO2 films: 12% off on 3 values (mark 20%). This met our marks. That polarisation, against √3 times the remanent one of (111) HfO2 films with Ce, Y or Zr: 2.1 times as large on 5 values (mark 20%); the changes are 46% off; 2 of 2 go the right way. This missed our marks. A remanent value counts only the part of a film that is polar and switches."], "members": [{"member": "Hf0.5Zr0.5O2", "r²SCAN+rVV10": 70.6, "r²SCAN": 71.8, "PBEsol": 70.2, "LDA": 70.0}, {"member": "HfO2", "r²SCAN+rVV10": 71.5, "r²SCAN": 72.7, "PBEsol": 71.1, "LDA": 70.7}, {"member": "ZrO2", "r²SCAN+rVV10": 69.7, "r²SCAN": 70.9, "PBEsol": 69.5, "LDA": 69.4}], "agreement": {"margin": 0.3, "all methods": {"on_each_member's_sign": {"agree": 3, "disagree": 0}, "on_each_pair's_order": {"agree": 3, "disagree": 0}}, "r²SCAN against r²SCAN+rVV10": {"on_each_member's_sign": {"agree": 3, "disagree": 0}, "on_each_pair's_order": {"agree": 3, "disagree": 0}, "mean_difference": 1.2, "mean_absolute_difference_as_percent_of_the_mean_size": 1.7, "mean_absolute_difference_in_changes_between_members_as_percent_of_their_mean_size": 0.0}, "PBEsol against r²SCAN+rVV10": {"on_each_member's_sign": {"agree": 3, "disagree": 0}, "on_each_pair's_order": {"agree": 3, "disagree": 0}, "mean_difference": -0.333, "mean_absolute_difference_as_percent_of_the_mean_size": 0.5, "mean_absolute_difference_in_changes_between_members_as_percent_of_their_mean_size": 11.1}, "LDA against r²SCAN+rVV10": {"on_each_member's_sign": {"agree": 3, "disagree": 0}, "on_each_pair's_order": {"agree": 3, "disagree": 0}, "mean_difference": -0.567, "mean_absolute_difference_as_percent_of_the_mean_size": 0.8, "mean_absolute_difference_in_changes_between_members_as_percent_of_their_mean_size": 27.8}}}]}